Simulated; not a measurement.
{"formula": "TeSe2", "space_group": "P2", "property": "electric field gradients and quadrupole couplings", "method": {"name": "r²SCAN+rVV10", "program": "dft", "known_error": "In our tests on 74 crystals, 83 quadrupole couplings of various elements lay typically 10% from the measured ones, and within 25% four times in five, though small ones can be far off."}, "notes": ["The gradients are for atoms at rest. Vzz is the tensor's principal value of largest size. A site's number counts its element's sites in the structure's order.", "Spin–orbit coupling is left out, which can move the gradients at and beside Te. In our tests it moved some heavy elements' by next to nothing, and Bi's in Bi₂Se₃ by over half.", "The remaining notes are on the crystal's structure and ground state.", "With spin–orbit coupling a gap in r²SCAN+rVV10 is usually too narrow, so it needn't be nearer the real one than the gap without."], "caution": "The crystal's structure or ground state is in some doubt; see the notes after the results.", "values": {"sites": {"Te": {"Vzz_1e21_V_per_m2": -69.9, "asymmetry": 0.33}, "Se1": {"Vzz_1e21_V_per_m2": -46.8, "asymmetry": 0.28, "Vzz_axis": "at 90° to its shortest bond (to Te)"}, "Se2": {"Vzz_1e21_V_per_m2": -46.6, "asymmetry": 0.48, "Vzz_axis": "at 86° to its shortest bond (to Se)"}, "Se3": {"Vzz_1e21_V_per_m2": -54.3, "asymmetry": 0.35, "Vzz_axis": "at 88° to its shortest bond (to Se)"}}}, "structure": {"cell": {"a": 5.321, "b": 4.374, "c": 7.537, "beta": 90.73}, "sites": [["Te", "2e", 0.3282, 0, 0.1357], ["Se", "1a", 0, 0.6249, 0], ["Se", "1b", 0, 0.1876, 0.5], ["Se", "2e", 0.334, 0.5198, 0.61]], "relaxed_in": "r²SCAN+rVV10", "starting_structure": "a calculated one from the Alexandria database"}, "ground_state": {"method": "r²SCAN+rVV10", "program": "dft", "energy_above_hull_meV_per_atom": 30, "magnetic_order": "none"}, "notes_on_the_results": {"notes": ["By Löwdin's projections, Se1's p orbital along the axis of Vzz holds 1.80 electrons, and the two across it 1.22 each on average; Se2's p orbital along the axis of Vzz holds 1.75 electrons, and the two across it 1.18 each on average; Se3's p orbital along the axis of Vzz holds 1.79 electrons, and the two across it 1.14 each on average. These counts move charge from anions to cations, so they compare only between sites with like neighbours, and to about 0.03 electron. In our tests such counts followed large changes of a gradient, but not always those of about 10%.", "The remaining notes are on the crystal's structure and ground state.", "The crystal's relaxation moved far from the starting structure.", "The crystal's relaxation began in space group P1 with 6 atoms in the primitive cell, and ended within 0.03 Å of the higher symmetry of space group P2.", "The crystal lies 30 meV per atom above another structure of this formula, one from the Materials Project in space group C2.", "In r²SCAN+rVV10, a gap as narrow as this crystal's is often half the real one, or less."]}, "run_times": {"this_property": ["r²SCAN+rVV10 single point with electric field gradients (6 atoms, 224 k-points): 10 s on 16 vCPUs (AMD EPYC).", "r²SCAN+rVV10 single point (6 atoms, 224 k-points): 13 s on 16 vCPUs (AMD EPYC).", "Together these used 6.1 vCPU-minutes."]}}